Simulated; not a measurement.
{"material": "P6₃/mmc Ti₂GaC(0001) on Cmc2₁ MoP₂(010)", "family": "joints between two conductors", "design": {"substrate": "MoP2", "film": "Ti2GaC", "fit": 1}, "method": "One abrupt interface between two stoichiometric slabs in vacuum, at 0 K, with the film strained to the substrate. Indices are on the axes of each space group's standard setting. Each crystal was relaxed beforehand in r²SCAN+rVV10 in VASP. The learned potential PET-MAD ranked its faces and endings, and with D3 chose the arrangement, and but for magnetic metals and some other magnets set the film's thinning and inner displacements and each slab's far face, which DFT holds as they are. r²SCAN+rVV10 in our DFT code (PAW, 480 eV, dipole correction) relaxed up to 6 Å on each side of the interface, and the same atoms of each slab alone, for up to three pairs of endings. The values are those of the pair with the highest work of separation less the cost of its two cuts, which is the potential's less what the bare slabs gain in DFT.", "check_against_measurements": {"summary": "The works were compared with published values for 30 pairs. The 6 pairs of solid elements, whose values rest on estimated surface energies, were 0.27 J/m² off (root mean square), but the 24 of a metal on a carbide, nitride or boride, mostly measured as liquid drops and then raised by 28% (the median by which the solid metals' calculated surface energies exceed their liquids' measured surface tensions), were 1.3 J/m² too high on average, and their differences hardly beat predicting none (1.15 against 1.26 J/m²). The work functions of 41 faces, nearly all of elements, were 0.31 eV off, and 0.11 eV too low on average. Works between other compounds, and the distance, are unchecked. About a fifth of the library was added after this comparison: most of its magnets, ordered alloys and semimetals, every crystal of over 24 atoms, and those with Pr, Nd or a noble gas.", "properties": {"work of separation": {"bar": "missed, with an error in a change of 1.18 J/m², against a bar of 0.45 and 1.44 for predicting no change", "least_change_taken_as_resolved": "1.45 J/m²"}, "contact potential": {"bar": "missed, with an error in a change of 0.41 eV, against a bar of 0.30 and 0.82 for predicting no change", "least_change_taken_as_resolved": "0.45 eV"}}}, "warnings": ["Nothing tests how far the two crystals would react in time, or whether this interface could be grown. Other faces, endings or oxygen contents can give very different values."], "substrate": {"formula": "MoP2", "space_group": "Cmc2_1", "lattice_lengths_A": [3.156, 11.183, 4.99], "face": "(010)", "cells_in_the_ending": 1, "outer_planes_before_relaxing": "P, MoP at 1.3 Å", "on_the_relaxed_bare_face": "each element's outermost atom lies at a depth of 0.0 Å for P and 1.3 Å for Mo", "bare_work_function_eV": 4.92}, "film": {"formula": "Ti2GaC", "space_group": "P6_3/mmc", "lattice_lengths_A": [3.064, 3.064, 13.316], "face": "(0001)", "cells_in_the_ending": 1, "outer_planes_before_relaxing": "Ti, C at 1.1 Å, Ti at 2.3 Å", "on_the_relaxed_bare_face": "each element's outermost atom lies at a depth of 0.0 Å for Ti, 1.1 Å for C and 4.5 Å for Ga", "note": "The lattice lengths are the unstrained crystal's, and the bare levels the strained film's.", "bare_work_function_eV": 4.81}, "fit": "10 cells of Ti₂GaC(0001) on 5 of MoP₂(010), with [14-50] along [201], in 78.7 Å² and 170 atoms; the film is strained by +0.0% and −3.2% in the plane and +0.9% along its normal", "values": {"work_of_separation_J_per_m2": 3.58, "shortest_distance_across_A": 2.3, "contact_potential_eV": -0.11}, "standard_errors": {}, "definitions": {"work_of_separation_J_per_m2": "The energy to part the interface into two relaxed slabs, with the film still strained.", "shortest_distance_across_A": "The shortest distance between an atom of the substrate and one of the film.", "contact_potential_eV": "The film's work function less the substrate's, on the bare faces that join."}, "search": ["the learned potential PET-MAD, with D3's dispersion, relaxed 32 placings of 2 pairs of endings, and has a work of separation of 4.08 J/m² for this one", "MoP₂ ends, before relaxing and in one cell of its face, in P, MoP at 1.3 Å", "Ti₂GaC ends, before relaxing and in one cell of its face, in Ti, C at 1.1 Å, Ti at 2.3 Å"], "other_endings": [], "bonding": "shortest distance across 2.30 Å (Ti–P, the film's atom first); contacts within 1.17 times their covalent radii and 0.7 Å of both atoms' shortest: Ti–P 17.8 per nm² at 2.30–2.96 Å, Ti–Mo 5.1 per nm² at 3.15–3.30 Å", "structure": {"cell_A": [[-6.311, 4.99, 0.0], [-3.156, -9.98, 0.0], [0.0, 0.0, 43.2]], "symbols": "P Mo P P Mo P P Mo P P Mo P P Mo P P Mo P P Mo P P Mo P P Mo P P Mo P P Mo P P Mo P P Mo P P Mo P P Mo P P Mo P P Mo P P Mo P P Mo P P Mo P P Mo P P Mo P P Mo P P Mo P P Mo P P Mo P P Mo P P Mo P P Mo P P Mo P Ga Ti C Ti Ga Ti C Ti Ga Ti C Ti Ga Ti C Ti Ga Ti C Ti Ga Ti C Ti Ga Ti C Ti Ga Ti C Ti Ga Ti C Ti Ga Ti C Ti Ga Ti C Ti Ga Ti C Ti Ga Ti C Ti Ga Ti C Ti Ga Ti C Ti Ga Ti C Ti Ga Ti C Ti Ga Ti C Ti Ga Ti C Ti Ga Ti C Ti", "substrate_atoms": 90, "positions_from_the_learned_potential_A": [[-4.74, -1.4, 7.31], [-6.31, -0.02, 8.67], [-4.74, -3.08, 8.72], [-4.74, -0.59, 10.4], [-6.32, -2.5, 10.63], [-4.74, -3.98, 11.83], [-6.31, -1.51, 12.93], [-4.73, -0.0, 14.13], [-6.31, -3.09, 14.4], [-3.16, -0.59, 15.94], [-4.73, -2.5, 16.21], [-6.31, -4.01, 17.41], [-4.73, -1.46, 18.47], [-6.33, 0.03, 19.69], [-4.72, -3.1, 19.86], [-4.74, -0.59, 21.51], [-3.19, -2.45, 21.66], [-4.86, -3.71, 22.87], [-4.74, 3.59, 7.31], [-6.31, 4.97, 8.67], [-4.74, 1.91, 8.72], [-7.89, -5.58, 10.4], [-6.32, 2.49, 10.63], [-4.74, 1.01, 11.83], [-6.31, 3.48, 12.93], [-7.89, -4.99, 14.13], [-6.31, 1.9, 14.4], [-6.31, -5.58, 15.94], [-4.73, 2.49, 16.21], [-6.31, 0.98, 17.41], [-4.72, 3.47, 18.51], [-6.29, 4.96, 19.71], [-4.71, 1.91, 19.99], [-7.85, -5.69, 21.58], [-3.13, 2.46, 21.82], [-4.86, 1.02, 22.93], [-1.58, -1.4, 7.31], [-3.16, -0.02, 8.67], [-1.58, -3.08, 8.72], [-1.58, -0.59, 10.4], [-3.16, -2.5, 10.63], [-1.58, -3.98, 11.83], [-3.16, -1.51, 12.93], [-1.58, -0.0, 14.13], [-3.16, -3.09, 14.4], [-6.31, 4.4, 15.94], [-1.58, -2.5, 16.21], [-3.16, -4.01, 17.41], [-1.58, -1.49, 18.49], [-3.15, 0.01, 19.72], [-1.58, -3.09, 19.94], [-1.57, -0.68, 21.53], [-6.33, 2.47, 21.75], [-1.79, -3.96, 22.88], [-4.74, -6.39, 7.31], [-6.31, -5.01, 8.67], [-4.74, -8.07, 8.72], [-4.74, -5.58, 10.4], [-3.16, 2.49, 10.63], [-1.58, 1.01, 11.83], [-6.31, -6.5, 12.93], [-4.73, -4.99, 14.13], [-3.16, 1.9, 14.4], [-3.16, -5.58, 15.94], [-4.73, -7.49, 16.21], [-3.16, 0.98, 17.41], [-4.75, -6.51, 18.52], [-6.3, -5.02, 19.71], [-4.73, -8.08, 19.99], [-4.75, -5.64, 21.68], [-3.14, -7.5, 21.72], [-1.3, 0.86, 22.93], [-7.9, -1.4, 7.31], [-3.16, -5.01, 8.67], [-7.89, -3.08, 8.72], [-7.89, -0.59, 10.4], [-3.16, -7.49, 10.63], [-7.9, -3.98, 11.83], [-3.16, -6.5, 12.93], [-7.89, -0.0, 14.13], [-3.16, -8.08, 14.4], [-6.31, -0.59, 15.94], [-7.89, -2.5, 16.21], [-3.16, -9.0, 17.41], [-7.92, -1.48, 18.48], [-3.19, -5.0, 19.71], [-7.94, -3.11, 19.88], [-7.94, -0.64, 21.53], [-6.32, -2.41, 21.51], [-7.64, -3.88, 22.76], [-3.49, 1.52, 35.89], [-4.96, -8.13, 33.74], [-6.11, -6.8, 32.57], [-3.48, 1.52, 31.42], [-4.94, -8.13, 29.25], [-3.47, 1.52, 27.13], [-6.16, -6.78, 25.98], [-5.01, -8.05, 24.89], [-3.81, -9.45, 35.89], [-8.43, -4.14, 33.74], [-3.27, -7.8, 32.57], [-3.79, -9.46, 31.42], [-8.41, -4.14, 29.25], [-3.8, -9.46, 27.1], [-3.3, -7.73, 25.95], [-8.59, -4.1, 24.84], [-2.86, -1.47, 35.89], [-1.18, -1.14, 33.74], [-2.33, 0.19, 32.57], [-2.85, -1.48, 31.42], [-1.15, -1.14, 29.25], [-2.84, -1.5, 27.06], [-2.32, 0.19, 25.95], [-1.19, -1.14, 24.68], [-5.07, -3.47, 35.89], [-3.38, -3.14, 33.74], [-4.54, -1.81, 32.57], [-5.06, -3.47, 31.42], [-3.36, -3.14, 29.25], [-5.06, -3.49, 27.05], [-4.55, -1.85, 25.87], [-3.35, -3.17, 24.74], [-7.28, -5.46, 35.89], [-5.59, -5.13, 33.74], [-6.75, -3.81, 32.57], [-7.27, -5.47, 31.42], [-5.57, -5.14, 29.25], [-7.3, -5.45, 27.07], [-6.77, -3.82, 25.9], [-5.63, -5.17, 24.74], [-6.33, 2.52, 35.89], [-4.65, 2.85, 33.74], [-5.8, 4.18, 32.57], [-6.32, 2.52, 31.42], [-4.62, 2.85, 29.25], [-6.32, 2.52, 27.08], [-5.83, 4.17, 25.9], [-4.65, 2.85, 24.75], [-2.23, -4.46, 35.89], [-6.86, 0.85, 33.74], [-1.7, -2.81, 32.57], [-2.22, -4.47, 31.42], [-6.83, 0.85, 29.25], [-2.2, -4.49, 27.05], [-1.66, -2.81, 25.91], [-6.74, 0.89, 24.8], [-4.44, -6.46, 35.89], [-2.75, -6.13, 33.74], [-3.91, -4.8, 32.57], [-4.43, -6.47, 31.42], [-2.73, -6.13, 29.25], [-4.43, -6.43, 27.09], [-3.9, -4.82, 25.87], [-2.72, -6.09, 24.68], [-5.7, -0.47, 35.89], [-4.02, -0.14, 33.74], [-5.17, 1.18, 32.57], [-5.69, -0.48, 31.42], [-3.99, -0.15, 29.25], [-5.68, -0.51, 27.06], [-5.11, 1.19, 25.99], [-3.97, -0.18, 24.81], [-7.91, -2.47, 35.89], [-6.22, -2.14, 33.74], [-7.38, -0.81, 32.57], [-7.9, -2.47, 31.42], [-6.2, -2.14, 29.25], [-7.89, -2.45, 27.05], [-7.35, -0.83, 25.82], [-6.22, -2.25, 24.66]], "relaxed_positions_A": [[-4.74, -1.4, 7.31], [-6.31, -0.02, 8.67], [-4.74, -3.08, 8.72], [-4.74, -0.59, 10.4], [-6.32, -2.5, 10.63], [-4.74, -3.98, 11.83], [-6.31, -1.51, 12.93], [-4.73, -0.0, 14.13], [-6.31, -3.09, 14.4], [-3.16, -0.59, 15.94], [-4.73, -2.5, 16.21], [-6.31, -4.01, 17.41], [-4.74, -1.47, 18.49], [-6.33, 0.03, 19.75], [-4.74, -3.11, 19.87], [-4.71, -0.56, 21.53], [-3.2, -2.45, 21.68], [-4.85, -3.7, 22.9], [-4.74, 3.59, 7.31], [-6.31, 4.97, 8.67], [-4.74, 1.91, 8.72], [-7.89, -5.58, 10.4], [-6.32, 2.49, 10.63], [-4.74, 1.01, 11.83], [-6.31, 3.48, 12.93], [-7.89, -4.99, 14.13], [-6.31, 1.9, 14.4], [-6.31, -5.58, 15.94], [-4.73, 2.49, 16.21], [-6.31, 0.98, 17.41], [-4.73, 3.48, 18.51], [-6.31, 4.97, 19.72], [-4.71, 1.93, 20.01], [-7.87, -5.68, 21.56], [-3.13, 2.48, 21.85], [-4.89, 1.02, 22.95], [-1.58, -1.4, 7.31], [-3.16, -0.02, 8.67], [-1.58, -3.08, 8.72], [-1.58, -0.59, 10.4], [-3.16, -2.5, 10.63], [-1.58, -3.98, 11.83], [-3.16, -1.51, 12.93], [-1.58, -0.0, 14.13], [-3.16, -3.09, 14.4], [-6.31, 4.4, 15.94], [-1.58, -2.5, 16.21], [-3.16, -4.01, 17.41], [-1.58, -1.49, 18.5], [-3.15, 0.02, 19.73], [-1.6, -3.09, 19.94], [-1.59, -0.66, 21.5], [-6.35, 2.47, 21.78], [-1.8, -3.97, 22.89], [-4.74, -6.39, 7.31], [-6.31, -5.01, 8.67], [-4.74, -8.07, 8.72], [-4.74, -5.58, 10.4], [-3.16, 2.49, 10.63], [-1.58, 1.01, 11.83], [-6.31, -6.5, 12.93], [-4.73, -4.99, 14.13], [-3.16, 1.9, 14.4], [-3.16, -5.58, 15.94], [-4.73, -7.49, 16.21], [-3.16, 0.98, 17.41], [-4.74, -6.5, 18.52], [-6.31, -5.0, 19.72], [-4.74, -8.06, 20.01], [-4.76, -5.61, 21.72], [-3.13, -7.5, 21.78], [-1.27, 0.8, 22.94], [-7.9, -1.4, 7.31], [-3.16, -5.01, 8.67], [-7.89, -3.08, 8.72], [-7.89, -0.59, 10.4], [-3.16, -7.49, 10.63], [-7.9, -3.98, 11.83], [-3.16, -6.5, 12.93], [-7.89, -0.0, 14.13], [-3.16, -8.08, 14.4], [-6.31, -0.59, 15.94], [-7.89, -2.5, 16.21], [-3.16, -9.0, 17.41], [-7.91, -1.47, 18.5], [-3.19, -5.0, 19.75], [-7.94, -3.12, 19.89], [-7.96, -0.62, 21.57], [-6.31, -2.41, 21.54], [-7.6, -3.93, 22.76], [-3.46, 1.56, 35.92], [-4.93, -8.09, 33.77], [-6.08, -6.76, 32.61], [-3.44, 1.55, 31.45], [-4.9, -8.1, 29.28], [-3.44, 1.56, 27.13], [-6.13, -6.74, 25.99], [-4.97, -8.01, 24.86], [-3.77, -9.42, 35.92], [-8.4, -4.1, 33.77], [-3.24, -7.76, 32.61], [-3.76, -9.43, 31.45], [-8.38, -4.1, 29.28], [-3.78, -9.42, 27.12], [-3.27, -7.7, 25.97], [-8.55, -4.07, 24.85], [-2.83, -1.44, 35.92], [-1.14, -1.11, 33.77], [-2.29, 0.22, 32.61], [-2.81, -1.44, 31.45], [-1.12, -1.11, 29.28], [-2.81, -1.46, 27.07], [-2.28, 0.23, 25.97], [-1.16, -1.1, 24.73], [-5.03, -3.43, 35.92], [-3.35, -3.1, 33.77], [-4.5, -1.77, 32.61], [-5.02, -3.44, 31.45], [-3.33, -3.11, 29.28], [-5.03, -3.45, 27.06], [-4.51, -1.8, 25.87], [-3.32, -3.14, 24.76], [-7.24, -5.43, 35.92], [-5.56, -5.1, 33.77], [-6.71, -3.77, 32.61], [-7.23, -5.43, 31.45], [-5.54, -5.1, 29.28], [-7.27, -5.41, 27.09], [-6.73, -3.78, 25.92], [-5.62, -5.15, 24.74], [-6.3, 2.56, 35.92], [-4.61, 2.88, 33.77], [-5.76, 4.21, 32.61], [-6.28, 2.55, 31.45], [-4.59, 2.88, 29.28], [-6.29, 2.56, 27.1], [-5.8, 4.21, 25.92], [-4.62, 2.89, 24.76], [-2.19, -4.43, 35.92], [-6.82, 0.89, 33.77], [-1.66, -2.77, 32.61], [-2.18, -4.44, 31.45], [-6.8, 0.89, 29.28], [-2.17, -4.45, 27.06], [-1.64, -2.78, 25.93], [-6.72, 0.93, 24.81], [-4.4, -6.43, 35.92], [-2.72, -6.1, 33.77], [-3.87, -4.77, 32.61], [-4.39, -6.43, 31.45], [-2.7, -6.1, 29.28], [-4.4, -6.39, 27.1], [-3.88, -4.79, 25.89], [-2.69, -6.08, 24.71], [-5.67, -0.44, 35.92], [-3.98, -0.11, 33.77], [-5.13, 1.22, 32.61], [-5.65, -0.44, 31.45], [-3.96, -0.11, 29.28], [-5.65, -0.47, 27.06], [-5.08, 1.22, 26.01], [-3.92, -0.14, 24.8], [-7.87, -2.43, 35.92], [-6.19, -2.11, 33.77], [-7.34, -0.78, 32.61], [-7.86, -2.44, 31.45], [-6.17, -2.11, 29.28], [-7.86, -2.42, 27.07], [-7.32, -0.79, 25.85], [-6.18, -2.19, 24.68]], "largest_force_eV_per_A": 0.032}, "run_times": ["structure search with the learned potential PET-MAD and D3 (170 atoms): 240 s on 16 vCPUs (AMD EPYC).", "r²SCAN+rVV10 relaxation of a slab in our DFT code, 3 runs (80 to 170 atoms): 100 to 750 s each on 16 vCPUs (Intel Xeon).", "r²SCAN+rVV10 single point of a slab in our DFT code, 3 runs (80 to 170 atoms): 68 to 483 s each on 16 vCPUs (Intel Xeon)."]}